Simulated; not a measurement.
{"material": "amorphous Zr₀.₇Nb₀.₃O₂.₁₅ on GaN", "family": "amorphous insulators on GaN and silicon carbide", "design": {"channel": "GaN", "host": "Zr", "guest": "Nb", "share": 0.3, "nitrogen": 0}, "what": "one cell of amorphous Zr₀.₇Nb₀.₃O₂.₁₅", "formula": "Nb10Zr23O71", "method": "Quenched from the melt with the learned potential PET-MAD, which also gave the vibrations, and relaxed with its cell in r²SCAN (our DFT code). The gap with vibrations is from one snapshot, so its difference from the gap at rest is noisy. A gap is at Γ. It passes over one filled level for every 20 anions, and up to as many empty ones that are spread over fewer than ten atoms. The optical permittivity is from r²SCAN in VASP.", "check_against_measurements": {"summary": "Barriers for holes were compared with 18 photoemission values from three groups, mostly of simple oxides on GaN. A change of insulator within one group's values was 0.63 eV off, against 1.03 eV for predicting no change, but among the metal oxides alone it was hardly better than predicting no change. Barriers for electrons failed the same check (1.6 eV off, no better than no change), and oxynitrides, the interface's own dipole and the other properties are unchecked.", "properties": {"barrier for holes": {"bar": "missed, with an error in a change of 0.63 eV, where 0.5 was allowed and predicting no change gives 1.03", "least_change_taken_as_resolved": "0.65 eV"}}, "failed": {"barrier for electrons": "an error in a change of 1.63 eV, against a bar of 0.50 and 1.60 for predicting no change"}}, "known_limit": "Against 12 measured cases on GaN and SiC, ten of this method's conduction edges were within about 0.8 eV, as often high as low. MgO's was about 3 eV too low, and that of an oxide of Al and Ti 1.5 eV too high. So a change in the barrier for electrons between insulators was no better than predicting none.", "caveats": ["By our own rule, a cell is partly crystallised if its cations' strongest Bragg peak is over half a perfect crystal's. Glassy ones have 0.15 to 0.4 of it, and some lie between.", "The hybrid's gaps of these glasses can miss those of real films by about 2 eV either way. Silica's is 9.9 eV against a measured 8.9 (Afanas'ev and Stesmans, 2000), and MgO's barriers on GaN are 2.3 eV for holes and 0.1 for electrons, against a measured 1.2 and 2.8 (Supardan and colleagues, 2019)."], "quench_ps": 14.4, "partly_crystallised": false, "density_g_cm3": 5.057, "optical_permittivity_zz": 4.607, "gap_ev": {"r2scan": 3.862, "hse06": 4.823, "dielectric_dependent_pbe0": 5.303, "dielectric_dependent_pbe0_with_vibrations": 4.845}, "cations": {"Nb": {"anions_around": 5.9, "median_bond_angstrom": 1.978}, "Zr": {"anions_around": 6.696, "median_bond_angstrom": 2.128}}, "largest_force_left_ev_angstrom": 0.047, "structure_from_learned_potential": {"lattice_angstrom": [[11.086, 0.0, 0.0], [0.0, 11.086, 0.0], [0.0, 0.0, 11.086]], "sites_fractional": [["Nb", 0.0599, 0.6463, 0.5333], ["Nb", 0.358, 0.4746, 0.2803], ["O", 0.408, 0.2015, 0.7956], ["O", 0.6501, 0.28, 0.2779], ["O", 0.2853, 0.4777, 0.9862], ["O", 0.566, 0.7585, 0.4072], ["O", 0.0899, 0.0245, 0.3036], ["Zr", 0.0442, 0.6264, 0.2144], ["O", 0.8385, 0.3835, 0.8299], ["O", 0.6902, 0.8639, 0.5531], ["Nb", 0.2061, 0.0674, 0.1733], ["O", 0.4652, 0.7483, 0.1131], ["O", 0.0527, 0.4158, 0.8953], ["Zr", 0.8818, 0.4602, 0.9959], ["Nb", 0.9579, 0.7134, 0.7946], ["Zr", 0.1906, 0.84, 0.9755], ["O", 0.1245, 0.7055, 0.0726], ["O", 0.6257, 0.106, 0.8264], ["O", 0.3428, 0.7443, 0.9036], ["O", 0.3736, 0.102, 0.104], ["O", 0.1413, 0.6442, 0.8289], ["Nb", 0.1628, 0.3608, 0.0208], ["Zr", 0.4663, 0.0967, 0.9314], ["O", 0.2118, 0.303, 0.4134], ["Zr", 0.2281, 0.1285, 0.7645], ["O", 0.6656, 0.6589, 0.05], ["O", 0.8415, 0.0346, 0.7745], ["Zr", 0.5012, 0.176, 0.273], ["O", 0.5179, 0.9964, 0.6485], ["O", 0.5184, 0.9254, 0.9741], ["O", 0.8282, 0.1797, 0.9542], ["O", 0.0406, 0.8601, 0.8646], ["O", 0.3812, 0.6657, 0.3087], ["O", 0.9024, 0.2475, 0.662], ["Zr", 0.1841, 0.1195, 0.4595], ["O", 0.316, 0.1808, 0.5861], ["Zr", 0.5355, 0.7299, 0.936], ["Zr", 0.2785, 0.3692, 0.5739], ["O", 0.3868, 0.3138, 0.2483], ["O", 0.052, 0.7855, 0.6353], ["O", 0.1942, 0.4859, 0.2225], ["O", 0.0154, 0.414, 0.1133], ["Zr", 0.9378, 0.0242, 0.9523], ["Zr", 0.9148, 0.9629, 0.3051], ["O", 0.233, 0.6733, 0.5647], ["O", 0.7669, 0.3734, 0.1011], ["O", 0.3483, 0.4966, 0.446], ["Zr", 0.9902, 0.9625, 0.668], ["O", 0.3033, 0.0879, 0.3213], ["O", 0.7819, 0.3613, 0.4664], ["O", 0.9644, 0.4882, 0.3371], ["O", 0.4689, 0.362, 0.5878], ["O", 0.2098, 0.2349, 0.9335], ["Zr", 0.5427, 0.4932, 0.6921], ["O", 0.5116, 0.5051, 0.2086], ["Zr", 0.7787, 0.4255, 0.3004], ["Zr", 0.4511, 0.9233, 0.1424], ["O", 0.0536, 0.0843, 0.8126], ["O", 0.5238, 0.1357, 0.4555], ["O", 0.6232, 0.7968, 0.8018], ["Zr", 0.5688, 0.671, 0.2425], ["O", 0.8822, 0.6368, 0.9243], ["O", 0.1516, 0.2361, 0.1618], ["Zr", 0.5355, 0.9438, 0.4712], ["O", 0.4931, 0.5692, 0.8531], ["O", 0.9275, 0.9967, 0.502], ["O", 0.1023, 0.0029, 0.0442], ["O", 0.1558, 0.0237, 0.6151], ["O", 0.8281, 0.8757, 0.983], ["Nb", 0.7155, 0.6875, 0.5069], ["Zr", 0.763, 0.1869, 0.1461], ["Zr", 0.523, 0.1884, 0.6413], ["O", 0.0199, 0.212, 0.4485], ["O", 0.0971, 0.6908, 0.3751], ["O", 0.8893, 0.2688, 0.2739], ["O", 0.8911, 0.0493, 0.1395], ["O", 0.7029, 0.8169, 0.2118], ["O", 0.3051, 0.0032, 0.8796], ["O", 0.6992, 0.5742, 0.6277], ["O", 0.1017, 0.4758, 0.5619], ["O", 0.5937, 0.1326, 0.0997], ["O", 0.8483, 0.8169, 0.7255], ["Zr", 0.8346, 0.1917, 0.4731], ["Nb", 0.7709, 0.2227, 0.7821], ["Nb", 0.3745, 0.6982, 0.4805], ["Zr", 0.0019, 0.3937, 0.7118], ["O", 0.6321, 0.3251, 0.7432], ["O", 0.1569, 0.3005, 0.7028], ["O", 0.5273, 0.9829, 0.2885], ["O", 0.4851, 0.6423, 0.5935], ["O", 0.9397, 0.7999, 0.2164], ["O", 0.7746, 0.0732, 0.3372], ["Zr", 0.6835, 0.9414, 0.725], ["Nb", 0.8065, 0.7552, 0.0974], ["O", 0.3278, 0.4934, 0.7153], ["O", 0.7106, 0.1435, 0.6147], ["Nb", 0.2934, 0.5836, 0.8522], ["O", 0.7005, 0.5852, 0.3595], ["Zr", 0.0586, 0.3389, 0.3061], ["O", 0.3713, 0.8681, 0.4826], ["O", 0.9531, 0.5779, 0.6876], ["O", 0.8713, 0.5913, 0.1473], ["O", 0.2707, 0.8985, 0.1406], ["O", 0.8785, 0.6969, 0.4859]]}, "structure_after_r2scan": {"lattice_angstrom": [[11.14, 0.111, 0.102], [0.111, 11.066, 0.033], [0.102, 0.033, 11.092]], "sites_fractional": [["Nb", 0.0523, 0.6483, 0.5374], ["Nb", 0.3521, 0.4757, 0.2807], ["O", 0.3977, 0.2032, 0.7837], ["O", 0.6527, 0.2824, 0.2786], ["O", 0.28, 0.4691, 0.9878], ["O", 0.5632, 0.7598, 0.4116], ["O", 0.1047, 0.0186, 0.2988], ["Zr", 0.0419, 0.6338, 0.2215], ["O", 0.8353, 0.3816, 0.8334], ["O", 0.6829, 0.8576, 0.567], ["Nb", 0.2277, 0.062, 0.1699], ["O", 0.4736, 0.7599, 0.108], ["O", 0.05, 0.4142, 0.8911], ["Zr", 0.8819, 0.4612, 0.9961], ["Nb", 0.9631, 0.7194, 0.8031], ["Zr", 0.2009, 0.8441, 0.9795], ["O", 0.1297, 0.7203, 0.0873], ["O", 0.6209, 0.1161, 0.8265], ["O", 0.3454, 0.7378, 0.9042], ["O", 0.3961, 0.109, 0.0886], ["O", 0.1426, 0.6451, 0.835], ["Nb", 0.16, 0.35, 0.0135], ["Zr", 0.4477, 0.0858, 0.9093], ["O", 0.2073, 0.3086, 0.4107], ["Zr", 0.2194, 0.1281, 0.7501], ["O", 0.6694, 0.6506, 0.0469], ["O", 0.8341, 0.035, 0.778], ["Zr", 0.5102, 0.174, 0.284], ["O", 0.5172, 0.9976, 0.6633], ["O", 0.5369, 0.9237, 0.9444], ["O", 0.8273, 0.1771, 0.956], ["O", 0.045, 0.8611, 0.8743], ["O", 0.3766, 0.6713, 0.3127], ["O", 0.9009, 0.2473, 0.662], ["Zr", 0.1841, 0.121, 0.453], ["O", 0.311, 0.1807, 0.5768], ["Zr", 0.5358, 0.7185, 0.9326], ["Zr", 0.2755, 0.3696, 0.5698], ["O", 0.3961, 0.3166, 0.2609], ["O", 0.0481, 0.7882, 0.6389], ["O", 0.1882, 0.4929, 0.2286], ["O", 0.0148, 0.4018, 0.109], ["Zr", 0.944, 0.0229, 0.955], ["Zr", 0.9273, 0.9669, 0.3052], ["O", 0.2242, 0.6721, 0.5627], ["O", 0.769, 0.3763, 0.1039], ["O", 0.3466, 0.499, 0.447], ["Zr", 0.9827, 0.9658, 0.6661], ["O", 0.3098, 0.099, 0.3159], ["O", 0.7794, 0.3637, 0.4646], ["O", 0.9633, 0.4883, 0.3344], ["O", 0.4666, 0.3605, 0.5851], ["O", 0.2046, 0.2246, 0.9229], ["Zr", 0.5373, 0.4891, 0.6903], ["O", 0.4983, 0.5126, 0.1979], ["Zr", 0.78, 0.4287, 0.2988], ["Zr", 0.5086, 0.9362, 0.1327], ["O", 0.0485, 0.0833, 0.8078], ["O", 0.5316, 0.1332, 0.4625], ["O", 0.6321, 0.7684, 0.7959], ["Zr", 0.5565, 0.6734, 0.2435], ["O", 0.8842, 0.6417, 0.9305], ["O", 0.165, 0.2369, 0.1578], ["Zr", 0.5306, 0.9398, 0.484], ["O", 0.4876, 0.5581, 0.8555], ["O", 0.9262, 0.9956, 0.5004], ["O", 0.113, 0.0051, 0.046], ["O", 0.1488, 0.0251, 0.6074], ["O", 0.8283, 0.8777, 0.9862], ["Nb", 0.7102, 0.6864, 0.507], ["Zr", 0.7719, 0.1865, 0.1512], ["Zr", 0.5282, 0.1909, 0.6421], ["O", 0.0195, 0.2086, 0.4418], ["O", 0.0853, 0.7019, 0.3791], ["O", 0.8911, 0.2699, 0.2736], ["O", 0.9047, 0.0522, 0.1401], ["O", 0.676, 0.8302, 0.189], ["O", 0.2994, 0.9959, 0.863], ["O", 0.6919, 0.5664, 0.6195], ["O", 0.0954, 0.478, 0.5604], ["O", 0.6168, 0.0986, 0.133], ["O", 0.8508, 0.8229, 0.736], ["Zr", 0.8345, 0.1934, 0.4731], ["Nb", 0.7687, 0.2216, 0.7839], ["Nb", 0.3684, 0.6999, 0.4856], ["Zr", 0.9962, 0.3952, 0.7112], ["O", 0.6313, 0.3287, 0.7416], ["O", 0.1507, 0.2996, 0.6969], ["O", 0.5062, 0.9779, 0.3037], ["O", 0.4753, 0.6418, 0.5982], ["O", 0.9185, 0.8021, 0.2236], ["O", 0.7824, 0.0745, 0.337], ["Zr", 0.6761, 0.9328, 0.7461], ["Nb", 0.7993, 0.7539, 0.0949], ["O", 0.3215, 0.489, 0.7163], ["O", 0.7127, 0.1469, 0.6153], ["Nb", 0.2929, 0.5777, 0.8549], ["O", 0.6991, 0.5918, 0.3507], ["Zr", 0.0598, 0.3388, 0.2989], ["O", 0.3672, 0.8696, 0.5007], ["O", 0.9528, 0.5827, 0.696], ["O", 0.876, 0.5941, 0.1471], ["O", 0.3048, 0.9125, 0.1253], ["O", 0.873, 0.6949, 0.4922]]}, "run_times": ["r²SCAN and HSE06 on the channel's crystal in our DFT code (4 atoms): 11 s on 16 vCPUs (Intel Xeon).", "melt, quench and vibrations of the glass with PET-MAD, 6 runs (104 atoms): 1,535 to 2,185 s each on 4 vCPUs (AMD EPYC).", "r²SCAN relaxation of the glass in our DFT code, 6 runs (104 atoms): 171 to 678 s each on 16 vCPUs (AMD EPYC, Intel Xeon).", "levels of the glass in our DFT code, once with HSE06 and twice with dielectric-dependent PBE0, 6 runs (104 atoms): 225 to 460 s each on 16 vCPUs (AMD EPYC, Intel Xeon).", "melt and quench of the insulator on the channel with PET-MAD, 10 runs (281 atoms): 625 to 1,730 s each on 16 vCPUs (AMD EPYC, Intel Xeon).", "r²SCAN relaxation of the stack in our DFT code, 10 runs (371 atoms): 413 to 655 s each on 16 vCPUs (AMD EPYC, Intel Xeon)."]}